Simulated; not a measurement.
{"formula": "MnSnO3", "space_group": "Pnma", "property": "band gap", "method": {"name": "HSE06, without phonons or spin–orbit coupling, but for the values that name the coupling", "program": "dft", "known_error": "In our tests on eight chalcogenides of divalent manganese, HSE06 missed the measured gap by 0.3 eV on average, and was about 1 eV too narrow in the one oxide."}, "notes": ["That is with the moments along c, and is only an estimate, since a magnet's band edges may be other states in the two methods.", "Coordinates of k are in the reciprocal axes of the conventional cell.", "The remaining notes are on the crystal's structure and ground state.", "r²SCAN+U can choose the wrong magnetic order, or give one to a crystal that really has none."], "caution": "The crystal's structure or ground state is in some doubt; see the notes after the results.", "values": {"band_gap_eV": 2.48, "gap_type": "indirect, but nearly direct", "valence_top_at": "zone-boundary point k = (0.5, 0, 0.5)", "conduction_bottom_at": "Γ", "least_direct_gap_eV": 2.51, "least_direct_gap_at": "Γ", "band_gap_with_spin_orbit_eV": 2.48, "sizes_of_the_largest_moments_within_atomic_spheres_μB": {"Mn": 4.21}}, "structure": {"cell": {"a": 5.494, "b": 7.813, "c": 5.354}, "sites": [["Mn", "4c", 0.0452, 0.25, 0.4924], ["Sn", "4a", 0, 0, 0], ["O", "4c", 0.4326, 0.25, 0.6255], ["O", "8d", 0.1858, 0.5669, 0.6811]], "relaxed_in": "r²SCAN+U (U = 1.7 eV on Mn)", "starting_structure": "a calculated one from the Open Quantum Materials Database"}, "ground_state": {"method": "r²SCAN+U", "program": "dft", "energy_above_hull_meV_per_atom": 28, "band_gap_eV": 1.62, "band_gap_with_spin_orbit_eV": 1.62, "magnetic_order": "antiferromagnetic"}, "notes_on_the_results": {"notes": ["Spin–orbit coupling doesn't change the gap in r²SCAN+U on this structure, and so is taken not to change HSE06's.", "The remaining notes are on the crystal's structure and ground state.", "Another structure of this formula, a measured one (COD 1004021) in space group R-3, lies 26 meV per atom below the crystal."]}, "run_times": {"this_property": ["HSE06 single point with band energies (20 atoms, 32 k-points, bands at 1 k-point, spin-polarised): 3.7 min on 16 vCPUs (AMD EPYC)."]}}